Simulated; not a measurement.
{"formula": "SrSnSi3O9", "space_group": "P-6c2", "property": "point defect", "of": {"defect": "F on O's site", "site": ["O", "12l", 0.0873, 0.3969, 0.1135]}, "method": {"name": "r²SCAN supercell at one k-point, searched from several starting structures in PBEsol, corrected for its size, and set against HSE06's band edges", "program": "VASP 6.6.1, with our DFT code for the band edges and the permittivity, and pydefect 0.10.1 for the correction"}, "notes": ["Charges from +1 to −1 were calculated, in a supercell of 84 atoms whose images lie 9.9 Å apart. There, at one mean-value k-point, away from Γ, VASP relaxed twelve defect structures with PBEsol, and then, with r²SCAN, the best at each charge that the defect held. A relaxation stops, often at its first step in the second functional, once it is predicted to gain under 4 meV more in the first or 8 meV in the second, and that gain is counted. One that runs out of steps may have up to 50 meV left. The size correction (after Kumagai and Oba) uses a static permittivity of 7.2 to 7.6 by axis. Of two sites it is on the one that is lowest at a charge of +1, by 0.84 eV in PBEsol. Its other charges were started only there, and on another site its levels may differ.", "The remaining notes are on the crystal's structure and ground state.", "The gap in r²SCAN is typically 20 to 30% too narrow, by our tests."], "caution": "Some of these results are doubtful; see the notes after them.", "values": {"host_band_gap_eV": 5.73, "stable_charges": [1, -1], "transition_levels": [{"charges": "+1/-1", "above_valence_band_eV": 4.5, "below_conduction_band_eV": 1.23}], "formation_energy_with_fermi_level_at_valence_band_top_eV": {"+1": -1.95, "0": 2.75, "-1": 7.04}, "formation_energy_with_fermi_level_in_mid_gap_eV": 0.91, "growth_for_these_energies": {"favours_the_defect": "most", "chemical_potentials_from_elements_at_0_K_eV": {"F": -4.05, "O": -2.8}, "in_equilibrium_with": ["elemental Sn", "solid SiO₂ from the Materials Project", "solid SnO₂ from the Materials Project", "solid SrF₂ from the Materials Project"]}, "capture_of_a_carrier": {"charge_before": -1, "captures": "hole", "zero_phonon_line_eV": 4.29, "relaxation_energy_eV": 2.62, "mean_phonon_energy_meV": 47, "huang_rhys_factor": null, "classical_barrier_to_nonradiative_capture_eV": 0.27, "emission_peak_if_radiative_eV": 1.67, "emission_width_at_300_K_eV": 0.97}}, "structure": {"cell": {"a": 6.614, "c": 9.902}, "sites": [["Sr", "2a", 0, 0, 0], ["Sn", "2c", "1/3", "2/3", 0], ["Si", "6k", 0.4379, 0.0497, 0.25], ["O", "6k", 0.4157, 0.2852, 0.25], ["O", "12l", 0.0873, 0.3969, 0.1135]], "relaxed_in": "r²SCAN", "starting_structure": "a guess, made by putting other elements into another crystal's structure, and relaxing or resizing it with learned potentials"}, "ground_state": {"method": "r²SCAN", "program": "our DFT code", "energy_above_hull_meV_per_atom": 0, "magnetic_order": "none"}, "notes_on_the_results": {"notes": ["Aligned by the mean electrostatic potential, HSE06's valence-band top lies 0.86 eV below r²SCAN's, and its conduction-band bottom 0.28 eV above r²SCAN's, whose gap is 4.59 eV with the supercell's settings. These values leave out spin–orbit coupling, which hardly changes the ground state's gap. Unless it is said below, a deep level stays put while those edges move, so its depth changes by that edge's shift.", "The level (+1/−1) takes more than one electron at once (negative U), and there the charge 0 lies 0.20 eV higher.", "At a charge of +1, it has 1 Si at 1.66 Å, where O had 1 Si at 1.61 Å and 1 Sn at 2.05 Å (of which 1 Sn is now 2.33 Å away). At a charge of −1, it has 1 Si at 1.80 Å and 1 Sr at 2.34 Å, where O had 1 Si at 1.61 Å and 1 Sn at 2.05 Å (of which 1 Sn is now 3.10 Å away), and lies 1.6 Å off the site.", "At a charge of −1 the defect can capture a hole from the valence-band top, which frees 4.29 eV. The atoms then move, by 9.6 amu^½ Å in mass-weighted distance, and give 2.62 eV to phonons, so the emission peaks at 1.67 eV. Of that relaxation, 0.41 eV is the correction for the cell's size, mostly for the ions' polarisation beyond it. The motion and its forces are only those within the cell. By the forces that set off that motion, the phonons' mean energy is 47 meV, and so the Huang–Rhys factor is 56. That makes the band 0.83 eV wide at half its height in the cold, and 0.97 eV at 300 K. The two states' parabolas cross 0.27 eV up, which is the classical barrier to capture without light. Any error in HSE06's gap passes into these energies. This capture is at the level (0/−1), 4.29 eV above the valence-band top and 1.44 eV below the conduction-band bottom. That isn't among the levels above, since the state at a charge of 0 misses being stable by 0.20 eV where it comes nearest. In that state, with one unpaired electron and 48% of the atoms' spin on one Sn, it has 1 Si at 1.63 Å, where O had 1 Si at 1.61 Å and 1 Sn at 2.05 Å (of which 1 Sn is now 2.70 Å away), and lies 0.6 Å off the site. Stiff modes rule the phonons' mean energy, and far softer ones the atoms' motion, so that Huang–Rhys factor can't be trusted. The hole is taken from its band's edge, though by this method it first traps itself in this crystal, by 0.76 eV, which would lower the zero-phonon line by as much. In our tests in GaN, this method's emission peaks were 0.15 to 0.9 eV too low.", "F₂ and O₂ are taken as no richer than at 1000 K and 1 bar, and all else is at 0 K. With the Fermi level less than 1.95 eV above the valence-band top its energy is below zero, so it would form until it had pushed the Fermi level back.", "Only the nearest neighbours are listed, so longer bonds may be left out. HSE06 often makes so wide a gap too narrow, by a few tenths of an eV or, in the widest, by over 2 eV, so levels may lie further from one edge or both than is given, and one just inside the true gap may be missed. The edges' error also passes into the formation energies of charged states, and of those with a shallow or localised carrier."], "on_the_method": {"known_error": "Twenty donors' levels were 0.15 eV from measured ones on average, but the seven deeper than 0.1 eV were 0.4 off and the worst 1.4; formation energies were 0.5 eV off for Schottky and Frenkel pairs, nearly all in halides, and a like calculation of neutral oxygen vacancies was 0.8 eV off."}}, "run_times": {"this_property": ["Our DFT code, r²SCAN single point (28 atoms, 48 k-points): 28 s on 4 vCPUs (Intel Xeon).", "Our DFT code, HSE06 single point with band energies (28 atoms, 18 k-points, bands at 1 k-point): 35 s on 16 vCPUs (AMD EPYC).", "Our DFT code, r²SCAN single point with band energies (28 atoms, 75 k-points, bands at 4 k-points): 21 s on 4 vCPUs (Intel Xeon).", "Our DFT code, r²SCAN DFPT Γ-point phonons, permittivity and Born charges with their ground state (28 atoms, 48 k-points, further k-points of its own for the field's response): 81 s on 16 vCPUs (AMD EPYC).", "pydefect, finite-size charge corrections, 12 runs: 2 to 4 s each on 4 vCPUs (AMD EPYC), summing to 37 s.", "Its runs, timed or not, include those on the perfect crystal, and any on an element, but not those behind its hull of competing phases."]}}